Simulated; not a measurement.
{"formula": "Mg4TiN4", "space_group": "P-1", "property": "point defect", "of": {"defect": "interstitial N"}, "method": {"name": "r²SCAN supercell at one k-point, searched from several starting structures in PBEsol, relaxed in VASP, given its energies by single points in our DFT code, corrected for its size, and set against HSE06's band edges", "program": "VASP 6.6.1 for the supercells' structures, with our DFT code for their energies, our DFT code for the band edges and the permittivity, our DFT code for the search for higher spins, and pydefect 0.10.1 for the correction", "known_error": "This sort of defect wasn't checked systematically, but donors' levels deeper than 0.1 eV were 0.4 eV from measured ones on average, and anion vacancies' 0.6 eV; formation energies were 0.5 eV off for Schottky and Frenkel pairs, nearly all in halides, and a like calculation of neutral oxygen vacancies was 0.8 eV off. All those tests but the oxygen vacancies' had VASP's energies for the supercells, and not our DFT code's. For those energies the cells weren't relaxed again in our DFT code, which would usually change the energies only slightly. A capture's relaxation and emission peak are more sensitive to that."}, "notes": ["Charges from +3 to −3 were calculated, in a supercell of 72 atoms whose images lie 10.2 Å apart. There, at one mean-value k-point, away from Γ, VASP relaxed 24 defect structures with PBEsol, and then, with r²SCAN, the best at each charge that the defect held. A relaxation stops, often at its first step in the second functional, once it is predicted to gain under 4 meV more in the first or 8 meV in the second, and that gain is counted. One that runs out of steps may have up to 50 meV left. The size correction (after Kumagai and Oba) uses a static permittivity of 11.7 to 13.0 by axis.", "Aligned by the mean electrostatic potential, HSE06's valence-band top lies 0.58 eV below r²SCAN's, and its conduction-band bottom 0.01 eV below r²SCAN's, whose gap is 2.22 eV with the supercell's settings. Unless it is said below, a deep level stays put while those edges move, so its depth changes by that edge's shift.", "N₂ is taken as no richer than at 1000 K and 1 bar, and all else is at 0 K.", "The remaining notes are on the crystal's structure and ground state.", "The gap in r²SCAN is typically 20 to 30% too narrow, by our tests."], "caution": "Some of these results are doubtful; see the notes after them.", "structure": {"cell": {"a": 5.424, "b": 5.443, "c": 8.218, "alpha": 70.68, "beta": 83.59, "gamma": 68.87}, "sites": [["Mg", "2i", 0.2267, 0.3235, 0.2957], ["Mg", "2i", 0.2366, 0.5549, 0.9259], ["Mg", "2i", 0.242, 0.9793, 0.0867], ["Mg", "2i", 0.2548, 0.7401, 0.5028], ["Ti", "2i", 0.2222, 0.1072, 0.7301], ["N", "2i", 0.0063, 0.9148, 0.696], ["N", "2i", 0.01, 0.309, 0.8792], ["N", "2i", 0.3404, 0.3196, 0.5267], ["N", "2i", 0.4929, 0.8088, 0.8915]], "relaxed_in": "r²SCAN", "starting_structure": "a calculated one from the Materials Project"}, "values": {"host_band_gap_eV": 2.78, "stable_charges": null, "transition_levels": [{"charges": "+3/+2", "above_valence_band_eV": null, "below_conduction_band_eV": null}, {"charges": "+2/+1", "above_valence_band_eV": 0.81, "below_conduction_band_eV": 1.97}, {"charges": "+1/0", "above_valence_band_eV": 1.22, "below_conduction_band_eV": 1.57}, {"charges": "0/-1", "above_valence_band_eV": 1.95, "below_conduction_band_eV": 0.84}, {"charges": "-1/-3", "above_valence_band_eV": 2.76, "below_conduction_band_eV": 0.03}], "formation_energy_with_fermi_level_at_valence_band_top_eV": {"+3": null, "+2": 0.77, "+1": 1.58, "0": 2.8, "-1": 4.74, "-2": 7.6, "-3": 10.26}, "formation_energy_with_fermi_level_in_mid_gap_eV": 2.8, "growth_for_these_energies": {"favours_the_defect": "most", "chemical_potentials_from_elements_at_0_K_eV": {"N": -1.03}, "in_equilibrium_with": ["the phases into which the crystal would decompose, in its place", "N₂ gas at 1000 K and 1 bar"]}, "opposite_growth": {"chemical_potentials_from_elements_at_0_K_eV": {"N": -2.31}, "in_equilibrium_with": ["the phases into which the crystal would decompose, in its place", "elemental Mg", "solid Mg₃N₂ from the Materials Project"], "adds_to_formation_energy_eV": 1.27}, "unpaired_electrons": {"+3": 0, "+2": 1, "+1": null, "0": 1, "-1": 0, "-3": 0}, "capture_of_a_carrier": {"charge_before": 1, "captures": "electron", "zero_phonon_line_eV": 1.57, "relaxation_energy_eV": 0.81, "mean_phonon_energy_meV": null, "huang_rhys_factor": null, "classical_barrier_to_nonradiative_capture_eV": null, "emission_peak_if_radiative_eV": 0.76, "emission_width_at_300_K_eV": 0.66}}, "ground_state": {"method": "r²SCAN", "program": "our DFT code", "energy_above_hull_meV_per_atom": 34, "magnetic_order": "none"}, "notes_on_the_results": {"notes": ["The formation energies and levels are from single points in our DFT code with r²SCAN, at the same k-point, on the structures that VASP relaxed: the perfect cell's and the defect's at charges of +3, +2, +1, 0, −1, −2 and −3. The elements' energies are our DFT code's too, as the chemical potentials are. The structures, the spins, the orbitals that decide which states count and the relaxation that follows a capture are VASP's. So are r²SCAN's own gap and band edges above, and the energy by which the perfect crystal traps a carrier, which therefore compares only roughly with the energies here.", "The level (−1/−3) takes more than one electron at once (negative U), and there the charge −2 lies 0.10 eV higher.", "At a charge of −3, it has 1 Ti at 1.94 Å and 5 Mg at 2.01 to 2.26 Å. At a charge of −1, it has 1 N at 1.59 Å. At a charge of 0, with one unpaired electron and 77% of the atoms' spin on two N, it has 1 N at 1.43 Å. At a charge of +1, with two unpaired electrons and 75% of the atoms' spin on two N, it has 1 N at 1.29 Å. At a charge of +2, with one unpaired electron and 64% of the atoms' spin on two N, it has 2 N at 1.42 to 1.46 Å.", "These energies put the crystal 34 meV per atom above its competing phases of other formulas, so it is taken as level with them, which narrows the chemical potentials' range or fixes them. From its element at 0 K, whatever else that would form, it costs 1.03 eV less.", "Where a closed shell's last filled and first empty orbitals lay close in energy and were at least partly localised, our DFT code relaxed it in r²SCAN both without spin and as a triplet. For the charge of +1, where they lay 0.72 eV apart, the triplet was then relaxed in VASP too, and there it lies 0.09 eV lower than the closed shell, and so takes its place. So the spin at +1 is unsure in r²SCAN. No state with opposed spins and no net moment was sought.", "At a charge of +1 the defect can capture an electron from the conduction-band bottom, which frees 1.57 eV. The atoms then move, and give 0.81 eV to phonons, so the emission peaks at 0.76 eV. Of that relaxation, 0.22 eV is the correction for the cell's size, mostly for the ions' polarisation beyond it. The motion and its forces are only those within the cell. By the forces that set off that motion, the phonons' mean energy is 94 meV, and so the Huang–Rhys factor is 8.6. That makes the band 0.65 eV wide at half its height in the cold, and 0.66 eV at 300 K. The two states' parabolas cross 0.18 eV up, which is the classical barrier to capture without light. Any error in HSE06's gap passes into these energies. The atoms' path between the two charges isn't known, so the phonons' energy, the Huang–Rhys factor and the barrier can't be trusted. In our tests in GaN, this method's emission peaks were 0.15 to 0.9 eV too low.", "That near the conduction-band bottom, and at so high a charge, (−1/−3) may not lie in the gap at all, given the error of the correction for the cell's size. The search stops at a charge of +3, though the defect has more electrons to lose. So a level may be missing, and the formation energy too high where the Fermi level is low.", "This method gives each carrier all of its band edge's move from r²SCAN to HSE06, or none of it, though a carrier may really take a part. Carriers that several atoms near the defect share are given none, which may leave the calculated state too low at a charge of +3 and +1. So the energy at a charge of +3 turns on that, and isn't settled. That leaves the list of stable charges and the level (+3/+2) unsettled.", "These numbers aren't settled, and are only for information. The charges that came out stable are +3, +2, +1, 0, −1 and −3. With the Fermi level at the valence-band top, the formation energy came out at 0.45 eV at a charge of +3. Counted from the valence-band top, the runs put the level (+3/+2) at 0.32 eV.", "The size correction reaches 1.9 eV, so the energy at a charge of +3 is less sure. By this method, the last hole at a charge of +3 is bound hardly more deeply, if at all, than one that traps itself in the perfect crystal, which gains 0.30 eV with its self-interaction avoided. So it may belong or pass to the host, and that charge may not be stable. Its structure at a charge of +3 isn't described here, and may differ by bonds that are broken or made. Each charge's spin was chosen at a k-point that splits degenerate levels, and in PBEsol unless another came close there or a triplet was run as above, so a higher one may be the true one. Only its likeliest places were calculated, so a lower one may have been missed. Only the nearest neighbours are listed, so longer bonds may be left out. HSE06 often makes so wide a gap too narrow, by a few tenths of an eV or, in the widest, by over 2 eV, so levels may lie further from one edge or both than is given, and one just inside the true gap may be missed. The edges' error also passes into the formation energies of charged states, and of those with a shallow or localised carrier."]}, "run_times": {"this_property": ["Our DFT code, r²SCAN single point (18 atoms, 60 k-points): 14 s on 4 vCPUs (Intel Xeon 6975P-C).", "Our DFT code, HSE06 single point with band energies (18 atoms, 60 k-points, bands at 1 k-point): 93 s on 16 vCPUs (Intel Xeon).", "Our DFT code, r²SCAN single point with band energies (18 atoms, 120 k-points, bands at 4 k-points): 26 s on 4 vCPUs (Intel Xeon Platinum 8488C).", "Our DFT code, r²SCAN DFPT Γ-point phonons, permittivity and Born charges with their ground state (18 atoms, 75 k-points, further k-points of its own for the field's response): 61 s on 16 vCPUs (AMD EPYC).", "pydefect, finite-size charge corrections, 31 runs: 2 to 4 s each on 4 vCPUs, summing to 80 s.", "Our DFT code, r²SCAN relaxation of a supercell's atoms, to compare its spins, 2 runs (73 atoms, 1 k-point): 82 s (2 steps) and 4.5 min (spin-polarised, 5 steps) on 4 vCPUs (Intel Xeon).", "Our DFT code, r²SCAN single point, 8 runs (1 k-point): from 17 s (72 atoms) to 97 s (73 atoms, spin-polarised, charged cell) on 4 vCPUs (Intel Xeon), summing to 8.2 min.", "Its runs, timed or not, include those on the perfect crystal, and any on an element, but not those behind its hull of competing phases."]}}